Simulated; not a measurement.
{"formula": "Ti2Ni2GaSb", "space_group": "I-42d", "property": "point defect", "of": {"defect": "C on Sb's site"}, "method": {"name": "DD-RSH-CAM supercell at one k-point, with the atoms held where r²SCAN left them after a search in PBEsol, and corrected for its size", "program": "VASP 6.6.1, with our DFT code for the band gap and the permittivities, and pydefect 0.10.1 for the correction", "known_error": "Four deep acceptors' levels were 0.4 to 1.2 eV deeper than measured."}, "notes": ["Charges from +1 to −1 were calculated, in a supercell of 60 atoms whose images lie 10.8 Å apart. There, at one mean-value k-point, away from Γ, VASP relaxed nine defect structures with PBEsol, and then, with r²SCAN, the best at each charge that the defect held. A relaxation stops, often at its first step in the second functional, once it is predicted to gain under 4 meV more in the first or 8 meV in the second, and that gain is counted. One that runs out of steps may have up to 50 meV left. The size correction (after Kumagai and Oba) uses a static permittivity of 28 to 29 by axis.", "VASP then ran DD-RSH-CAM on three of the defect's structures and on the perfect cell, with the atoms held. Those are the states that were stable in r²SCAN or might become so, and the hybrid hasn't tested any other charge. The valence-band top is the perfect cell's highest level, moved by r²SCAN's step from its k-point to the true top, and the gap of 0.3 eV is DD-RSH-CAM's by our DFT code. These values leave out spin–orbit coupling, which hardly changes the ground state's gap. DD-RSH-CAM's share of exact exchange falls from 100% at short range to 5% at long range, which is the inverse of the crystal's electronic permittivity, and is half way between at 0.3 Å. Where a band edge is made of d levels whose shell isn't full, DD-RSH-CAM's gap can be far too wide: by 1 to 3 eV in the monoxides from MnO to NiO (Liu et al., 2020, J. Phys.: Condens. Matter 32, 015502). In our tests it is 0.7 eV too wide in TiO₂, whose shell is empty, and in LiCoO₂, whose cobalt has no moment, it is 6.5 eV where HSE06 gives 4.2.", "The remaining notes are on the crystal's structure and ground state.", "In an intermetallic compound, boride, carbide or silicide of a transition metal, the gap in r²SCAN can be too wide as well as too narrow."], "caution": "Some of these results are doubtful; see the notes after them.", "structure": {"cell": {"a": 5.783, "c": 11.537}, "sites": [["Ti", "8c", 0, 0, 0.2422], ["Ni", "8d", 0.2453, 0.25, 0.125], ["Ga", "4a", 0, 0, 0], ["Sb", "4b", 0, 0, 0.5]], "relaxed_in": "r²SCAN", "starting_structure": "a calculated one from the Open Quantum Materials Database"}, "values": {"stable_charges": null, "transition_levels": null}, "ground_state": {"method": "r²SCAN", "program": "our DFT code", "energy_above_hull_meV_per_atom": 0, "magnetic_order": "none"}, "notes_on_the_results": {"notes": ["Its levels in DD-RSH-CAM aren't settled, since not every run finished soundly.", "Counting from the valence-band top, the study from r²SCAN's energies, in HSE06's gap of 0.7 eV, has (+1/−1) at 0.18 eV. That puts (+1/−1) 0.53 eV below HSE06's conduction-band bottom. Not all of that study's levels are settled.", "These further numbers aren't settled. By DD-RSH-CAM's own states, at +1 and −1, (+1/−1) lies 0.09 eV above the valence-band top."]}, "run_times": {"this_property": ["Our DFT code, r²SCAN DFPT permittivity and Born charges with their ground state (12 atoms, 200 k-points, further k-points of its own for the field's response): 21 s on 16 vCPUs (AMD EPYC).", "Our DFT code, RPA@r²SCAN dielectric matrix at one q-point with its ground state (12 atoms, 4 k-points, 805 empty bands, 150 eV screening cutoff): 14 s on 16 vCPUs (AMD EPYC).", "Our DFT code, DD-RSH-CAM single point (12 atoms, 75 k-points): 71 s on 16 vCPUs (Intel Xeon).", "Our DFT code, DD-RSH-CAM's screened stand-in single point with band energies (12 atoms, 75 k-points, bands at 2 k-points): 82 s on 16 vCPUs (AMD EPYC).", "Our DFT code, r²SCAN single point (12 atoms, 75 k-points): 10 s on 4 vCPUs (AMD EPYC).", "Our DFT code, HSE06 single point with band energies (12 atoms, 75 k-points, bands at 2 k-points): 1.9 min on 16 vCPUs (AMD EPYC).", "Our DFT code, r²SCAN single point with band energies (12 atoms, 5×5×5 k-mesh, bands at 4 k-points): 13 s on 4 vCPUs (AMD EPYC).", "Our DFT code, r²SCAN DFPT Γ-point phonons, permittivity and Born charges with their ground state (12 atoms, 200 k-points, further k-points of its own for the field's response): 89 s on 16 vCPUs (AMD EPYC).", "pydefect, finite-size charge corrections, 10 runs: 2 s each on 4 vCPUs (AMD EPYC), summing to 20 s.", "Its runs, timed or not, include those on the perfect crystal, and the semilocal search for the defect's structures."]}}